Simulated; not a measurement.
{"formula": "La3CoInS7", "space_group": "P6_3", "property": "a calculation that gave no result", "of": {"calculation": "an absorption spectrum", "settings": {"gap": "HSE06", "wavelength": 589, "thickness": 500}}, "method": {"name": "an absorption spectrum, for the crystal as relaxed in r²SCAN", "program": "dft"}, "notes": ["The remaining notes are on the crystal's structure and ground state.", "r²SCAN can choose the wrong magnetic order, or give one to a crystal that really has none."], "caution": "The crystal's structure or ground state is in some doubt; see the notes after the results.", "structure": {"cell": {"a": 10.155, "c": 6.353}, "sites": [["La", "6c", 0.1515, 0.3736, 0], ["Co", "2a", 0, 0, 0.1869], ["In", "2b", "1/3", "2/3", 0.5713], ["S", "2b", "1/3", "2/3", 0.193], ["S", "6c", 0.0822, 0.5669, 0.7372], ["S", "6c", 0.0942, 0.2243, 0.4191]], "relaxed_in": "r²SCAN", "starting_structure": "a measured one from the Crystallography Open Database"}, "ground_state": {"method": "r²SCAN", "program": "dft", "energy_above_hull_meV_per_atom": 29, "magnetic_order": "antiferromagnetic"}, "notes_on_the_results": {"notes": ["It was stopped before it finished.", "The remaining notes are on the crystal's structure and ground state.", "In its magnetic order, a distortion shifts atoms by up to 0.02 Å, which is averaged out in the structure that is given.", "Without a U, the gap in r²SCAN of a compound with moments on an open d shell can be several times too narrow."]}, "run_times": {"this_calculation": ["r²SCAN single point with independent-particle optics, with its SCF unconverged, 4 runs (48 atoms, 48 k-points, spin-polarised): from 55 min to 89 min (both of those: 372 empty bands) on 16 vCPUs (AMD EPYC), summing to 4.4 h.", "r²SCAN single point with independent-particle optics, out of memory (48 atoms, 48 k-points, 372 empty bands, spin-polarised): 2 s on 16 vCPUs (AMD EPYC).", "Together these used 70 vCPU-hours."]}}